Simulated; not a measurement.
{"formula": "In4Sn4Bi", "space_group": "I4/mmm", "property": "Mössbauer parameters", "of": {"nucleus": "119Sn"}, "method": {"name": "r²SCAN", "program": "dft", "known_error": "In our tests its isomer shifts missed 27 measured ones by 0.12 mm/s on average, and its splittings were typically a quarter off, and too large for tin(II)."}, "notes": ["The parameters are for atoms at rest. Velocities are for the γ ray of 23.87 keV. The splitting has the sign of eQVzz, for the excited level's tabulated quadrupole moment Q of −132 mb (Stone, IAEA, INDC(NDS)-0833, 2021).", "The isomer shift is against CaSnO₃ or SnO₂, from the density at the nucleus by a straight line that is fitted to the measured shifts of 27 sites. How well it ranks similar crystals hasn't been tested.", "Spin–orbit coupling is left out, which can move the gradients at and beside In, Sn and Bi. In our tests it moved some heavy elements' by next to nothing, and Bi's in Bi₂Se₃ by over half.", "The remaining notes are on the crystal's structure and ground state.", "r²SCAN puts grey tin, the reference for Sn, about 0.1 eV per atom too far below white tin, the metal (against the real difference in Mehl et al., arXiv:2010.07168). So a metal's formation energy can be about 0.1 eV too high for each Sn atom, as our fit to measured intermetallics also finds, with a wide scatter. That changes its energy above the hull only where elemental Sn is a competing phase."], "values": {"sites": {"Sn": {"isomer_shift_mm_per_s": 2.95, "quadrupole_splitting_mm_per_s": 0.18, "Vzz_1e21_V_per_m2": -2.11, "asymmetry": 0.35, "Vzz_axis": "at right angles to c"}}}, "structure": {"cell": {"a": 9.958, "c": 5.001}, "sites": [["In", "8i", 0.3362, 0, 0], ["Sn", "8h", 0.3314, 0.3314, 0], ["Bi", "2a", 0, 0, 0]], "relaxed_in": "r²SCAN", "starting_structure": "a calculated one from the Alexandria database"}, "ground_state": {"method": "r²SCAN", "program": "dft", "energy_above_hull_meV_per_atom": 147, "magnetic_order": "none"}, "notes_on_the_results": {"notes": ["At Sn, a coarser mesh of k-points changes the quadrupole splitting by 0.02 mm/s.", "By Löwdin's projections, Sn's valence shell holds 1.67 s and 2.25 p electrons, of which the p orbital along the axis of Vzz holds 0.76 electrons, and the two across it 0.75 each on average. These counts move charge from anions to cations, so they compare only between sites with like neighbours, and to about 0.03 electron. In our tests an imbalance of under 0.2 electron followed the gradient poorly. In a few test crystals an s electron was worth about +3.6 mm/s of shift, and a p electron −0.4."]}, "run_times": {"this_property": ["r²SCAN single point with electric field gradients, 2 runs (9 atoms): 12 s (1,029 k-points) and 19 s (2,048 k-points) on 16 vCPUs.", "r²SCAN single point (9 atoms, 360 k-points): 24 s on 4 vCPUs (AMD EPYC).", "Together these used 9.9 vCPU-minutes."]}}